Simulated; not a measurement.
{"formula": "Na2BiInBr6", "space_group": "R3", "property": "spin–orbit splittings at the band edges", "method": {"name": "r²SCAN with spin–orbit coupling", "program": "dft", "known_error": "In our tests on 11 semiconductors with no atom heavier than tellurium, r²SCAN's split-off energies were typically 5% under the measured ones (in Carrier and Wei, arXiv:cond-mat/0403409), while its gaps are usually too narrow, and its spin splittings have had only one test against measurement (Sakano et al., arXiv:1205.3005)."}, "notes": ["The bands, and so the gap, were made self-consistent with spin–orbit coupling, with no atom moved.", "Coordinates of k are in the reciprocal axes of the conventional cell.", "The remaining notes are on the crystal's structure and ground state.", "Without spin–orbit coupling, the gap in r²SCAN+rVV10 of a compound of Pb, Bi or Po can be far wider than the real one, as it is in PbTe and Bi₂Te₃.", "With spin–orbit coupling a gap in r²SCAN+rVV10 is usually too narrow, so it needn't be nearer the real one than the gap without."], "structure": {"cell": {"a": 7.474, "c": 20.344}, "sites": [["Na", "3a", 0, 0, 0], ["Na", "3a", 0, 0, 0.4836], ["Bi", "3a", 0, 0, 0.6758], ["In", "3a", 0, 0, 0.1932], ["Br", "9b", 0.0124, 0.3379, 0.7497], ["Br", "9b", 0.0164, 0.6154, 0.253]], "relaxed_in": "r²SCAN+rVV10", "starting_structure": "a calculated one from the Alexandria database"}, "values": {"r²SCAN_gap_without_the_coupling_eV": 2.58, "r²SCAN_gap_with_the_coupling_eV": 1.53, "valence_top_at": "near k = (0.02, 0.02, 0)", "conduction_bottom_at": "near k = (0, 0.08, 0.04)", "valence_spin_splitting_meV": 17, "valence_spin_splitting_coefficient_α_eV_Å": 0.24, "conduction_spin_splitting_meV": 92, "conduction_spin_splitting_coefficient_α_eV_Å": 0.62}, "ground_state": {"method": "r²SCAN+rVV10", "program": "dft", "energy_above_hull_meV_per_atom": 62, "magnetic_order": "none"}, "notes_on_the_results": {"notes": ["Without the coupling, the conduction edge at the zone-boundary point k = (0, 0.5, 1) has three levels within 408 meV. With it, the second pair of levels there lies 1.42 eV higher than the first, and the third 1.68 eV higher. The closest fit to one threefold level has a split-off energy of 1.52 eV. That doesn't count as a value, since levels so far apart may be unrelated, and fit by chance.", "Without the coupling, the valence edge isn't a threefold level that lies clear of the other bands, so it gets no split-off energy.", "Spins at the valence edge: the band's two branches lie 17 meV apart. The edge lies 0.035 Å⁻¹ from Γ, where time reversal makes them meet, and 3.1 meV higher than the band there. Near Γ they part by 2αk, with a linear coefficient α of 0.24 eV Å across [0 0 1] and next to nothing along it. The spins circle round the point at right angles to k, in Rashba's pattern. Their component along any one axis makes up at most 50% of their squared length, with each direction of k weighted by its splitting squared. Rashba's pattern makes up 97% of the spins' squared length, with the same weights.", "Spins at the conduction edge: the band's two branches lie 92 meV apart. The edge lies 0.082 Å⁻¹ from Γ, where time reversal makes them meet, and 26 meV lower than the band there. Near Γ they part by 2αk, with a linear coefficient α of 0.62 eV Å across [0 0 1] and 0.17 along it. The spins mix Rashba's pattern with a radial one. Their component along any one axis makes up at most 46% of their squared length, with each direction of k weighted by its splitting squared. Rashba's pattern makes up 20% of the spins' squared length, with the same weights."]}, "run_times": {"this_property": ["r²SCAN single point, 2 runs (10 atoms): 5 s (3×3×3 k-mesh) and 9 s (5×5×5 k-mesh) on 4 vCPUs.", "r²SCAN single point with band energies, 5 runs (10 atoms, 3×3×3 k-mesh): from 7 s (bands at 15 k-points) to 16 s (bands at 51 k-points) on 4 vCPUs, summing to 51 s.", "r²SCAN+SOC single point with band energies (10 atoms, 3×3×3 k-mesh, with a search for the band edges over many further k-points): 24 s on 16 vCPUs (Intel Xeon).", "Together these used 11 vCPU-minutes."]}}